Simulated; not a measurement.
{"formula": "AgCuCdSiSe4", "space_group": "I-4", "property": "point defect", "of": {"defect": "Cr on Cu's site"}, "method": {"name": "HSE06 supercell at one k-point, with the atoms held where r²SCAN left them after a search in PBEsol, and corrected for its size", "program": "VASP 6.6.1, with our DFT code for the band gap and the permittivities, and pydefect 0.10.1 for the correction", "known_error": "Twelve levels of V to Ni in five semiconductors, none an oxide or halide, lay 0.2 eV too near the valence band on average and up to 0.75."}, "notes": ["Charges from +3 to −3 were calculated, in a supercell of 48 atoms whose images lie 10.8 Å apart. There, at one mean-value k-point, away from Γ, VASP relaxed 42 defect structures with PBEsol, and then, with r²SCAN, the best at each charge that the defect held. A relaxation stops, often at its first step in the second functional, once it is predicted to gain under 4 meV more in the first or 8 meV in the second, and that gain is counted. One that runs out of steps may have up to 50 meV left. The size correction (after Kumagai and Oba) uses a static permittivity of 10.1 to 11.6 by axis.", "Where Cr has a partly filled d or f shell, its levels are less sure, since its structures and spins come from semilocal functionals, and a hybrid too can misplace such a shell.", "Only the nearest neighbours are listed, so longer bonds may be left out.", "The remaining notes are on the crystal's structure and ground state.", "r²SCAN puts Cu's and Ag's filled d levels too high, so such a compound's gap is typically 0.6 to 1.1 eV too narrow, and can close."], "values": {"host_band_gap_eV": 1.37, "stable_charges": [1, 0], "transition_levels": [{"charges": "+1/0", "above_valence_band_eV": 0.94, "below_conduction_band_eV": 0.43}]}, "structure": {"cell": {"a": 5.832, "c": 11.269}, "sites": [["Ag", "2a", 0, 0, 0], ["Cu", "2b", 0, 0, 0.5], ["Cd", "2c", 0, 0.5, 0.25], ["Si", "2d", 0, 0.5, 0.75], ["Se", "8g", 0.2054, 0.2622, 0.6265]], "relaxed_in": "r²SCAN", "starting_structure": "a calculated one from the Open Quantum Materials Database"}, "ground_state": {"method": "r²SCAN", "program": "our DFT code", "energy_above_hull_meV_per_atom": 12, "magnetic_order": "none"}, "notes_on_the_results": {"notes": ["VASP then ran HSE06 on seven of the defect's structures and on the perfect cell, with the atoms held. Those are the states that were stable in r²SCAN or might become so, with any other spin that lay lowest in PBEsol but that neither of the two could hold, and the hybrid hasn't tested any other charge. The valence-band top is the perfect cell's highest level, moved by r²SCAN's step from its k-point to the true top, and the gap of 1.4 eV is HSE06's by our DFT code.", "As the Fermi level rises through the gap, the defect's charge goes from +1 to 0. (+1/0) lies 0.94 eV above the valence-band top and 0.43 eV below the conduction-band bottom. No negative state was found to be stable in the gap.", "Counting from the valence-band top, the study from r²SCAN's energies, in the same gap, has (+2/+1) at 0.19 eV; (+1/0) at 0.95 eV. Not all of that study's levels are settled.", "At a charge of +1, with four unpaired electrons and 95% of the atoms' spin on one Cr, it has 4 Se at 2.48 to 2.52 Å, where Cu had 4 Se at 2.41 Å. At a charge of 0, with five unpaired electrons and 94% of the atoms' spin on one Cr, it has 4 Se at 2.52 Å, where Cu had 4 Se at 2.41 Å.", "In HSE06 some of the charge is in a band at a charge of +3, −1, −2 and −3, so those are left out."]}, "run_times": {"this_property": ["Our DFT code, r²SCAN single point (8 atoms, 4×4×4 k-mesh): 8 s on 4 vCPUs (AMD EPYC).", "Our DFT code, HSE06 single point with band energies (8 atoms, 75 k-points, bands at 1 k-point): 58 s on 16 vCPUs (AMD EPYC).", "Our DFT code, r²SCAN single point with band energies (8 atoms, 5×5×5 k-mesh, bands at 4 k-points): 15 s on 4 vCPUs (AMD EPYC).", "Our DFT code, r²SCAN DFPT Γ-point phonons, permittivity and Born charges with their ground state (8 atoms, 200 k-points, further k-points of its own for the field's response): 75 s on 16 vCPUs (AMD EPYC).", "pydefect, finite-size charge corrections, 53 runs: 2 to 4 s each on 4 vCPUs (AMD EPYC), summing to 2.0 min.", "Its runs, timed or not, include those on the perfect crystal, and the semilocal search for the defect's structures."]}}